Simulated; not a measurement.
{"formula": "PrNi2As2", "space_group": "P4/nmm", "property": "optical response and colour of a metal", "method": {"name": "r²SCAN", "program": "our DFT code", "known_error": "In our tests on 21 metals, its reflectance near 633 nm missed the measured one by 4 percentage points in the median, but by 19 to 28 in copper, TiN and AuAl₂, and in an earlier test by 38 in VN."}, "notes": ["The spectrum is that of independent particles, without local fields or spin–orbit coupling. The free electrons' damping isn't calculated, but taken as 0.1 eV. The transitions between bands are smeared by 0.1 eV, and their lifetimes, which would smooth peaks and dips, are left out.", "A reflectance is a flat surface's at normal incidence, and the colour is that of its mirror reflection in daylight. They and ε are means over polarisations. The film is free-standing and has that mean ε, and the sunlight is AM1.5G. The sphere is far smaller than the wavelength, and a value for a range is a mean over photon energy.", "The 4f electrons of Pr are held in the core, so every transition from or to them is missing.", "The lowest plasmon is taken as the first energy at which ε₁ rises through zero with an ε₂ under 2, or under 5 if that zero is sharp. The strongest peak of energy loss can lie far higher. Over 8 eV ε₁ often grazes zero, so the plasmon can be many eV wide, and another zero could have counted. Its energy hasn't been tested against measurement.", "The remaining notes are on the crystal's structure and ground state.", "Pr is calculated as trivalent, with its 4f electrons held in the core, so their moment and levels are left out. Its PAW file is pslibrary's, regenerated with an added f projector that was set by agreement with VASP."], "caution": "The crystal's structure or ground state is in some doubt; see the notes after the results.", "values": {"unscreened_plasma_energy_of_free_electrons_eV": 3.93, "least_unscreened_plasma_energy_over_polarisations_eV": 3.17, "polarisation_of_plasmon_and_onset": "across c", "lowest_plasmon_eV": 17.06, "interband_onset_eV": null, "reflectance_percent": {"450 nm": 48, "550 nm": 50, "633 nm": 48, "650 nm": 48}, "permittivity_at_633_nm": {"ε1": 2.7, "ε2": 17}, "interband_ε2": {"0.5 eV": 58, "0.75 eV": 49, "1 eV": 31, "1.25 eV": 21, "1.5 eV": 16, "2 eV": 17, "3 eV": 11, "5 eV": 8.0}, "colour_CIELAB": {"L*": 76, "a*": -2, "b*": 2, "C*": 3}, "sunlight_absorbed_by_an_opaque_piece_percent": 45, "daylight_through_a_10_nm_film_percent": 26, "width_of_hyperbolic_range_eV": 0.0, "absorption_of_a_small_sphere_in_water_um2_per_um3": {"400 to 700 nm": 17, "700 to 1350 nm": 7.0}, "mean_interband_ε2_from_800_to_2500_nm": 34}, "structure": {"origin_choice": 2, "cell": {"a": 4.216, "c": 9.408}, "sites": [["Pr", "2c", 0.25, 0.25, 0.2474], ["Ni", "2a", 0.75, 0.25, 0], ["Ni", "2c", 0.25, 0.25, 0.6162], ["As", "2b", 0.75, 0.25, 0.5], ["As", "2c", 0.25, 0.25, 0.8721]], "relaxed_in": "r²SCAN", "starting_structure": "a calculated one from the Materials Project"}, "ground_state": {"method": "r²SCAN", "program": "our DFT code", "energy_above_hull_meV_per_atom": 0, "magnetic_order_without_4f_moments": "none"}, "notes_on_the_results": {"notes": ["The free electrons' plasma energy is 3.93 eV (4.3 across c and 3.2 along c). The plasmon is given for light polarised across c, where the crystal conducts best. That polarisation's ε₁ first rises through zero at 1.50 eV, but with an ε₂ of 18 that is too damped to count as a plasmon. The lowest zero that is sharp, or has little loss, is the plasmon at 17.06 eV.", "Up to 8 eV, the mean ε₂ of the transitions between bands has local peaks of 12 at 4.3 eV and 10 at 6.3 eV. For light polarised across c, the ε₂ of the transitions between bands is already over 1 at 0.3 eV, the lowest energy that is looked at, so no onset is given. A clear window, in which it stays under 1 just above the plasmon, is looked for only where the plasmon lies under 5 eV.", "At 633 nm, depending on the polarisation, it reflects 51% across c and 42% along c, a contrast of 10 points by the unrounded values.", "The absorption of a small sphere of it in water has no strong, clear peak between 0.5 and 5 eV, but rises to 59 μm² per μm³ by 5 eV. The sphere's plasmon needs ε₁ near −3.5 and a small ε₂.", "From 2.20 eV to 3.13 eV, ε₁ is negative for one polarisation and positive for another, and that is the widest of several such stretches. But to count as hyperbolic it has to be larger in size than ε₂ in both, and no such range is 0.05 eV wide. Within that stretch it comes nearest at 2.84 eV, where ε is −1.8 + 12i across c and 2.3 + 14i along c.", "The remaining notes are on the crystal's structure and ground state.", "Learned potentials relaxed some other structures of this formula and put them higher, and DFT didn't calculate them, so one may still be lower."]}, "run_times": {"this_property": ["Our DFT code, r²SCAN single point with independent-particle optics (10 atoms, 384 k-points, 80 empty bands): 21 min on 4 vCPUs (AMD EPYC 9R45)."]}}